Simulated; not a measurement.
{"series": "NiCl2* + Si* → NiCl* + SiCl* on NiSi(111)", "what_changes": "the layer that covers the face", "about": "These values are gathered from the members' own records, and the series may have further members that aren't given here. A pair of members is compared in the methods that have both. The methods disagree on it if two put it in opposite orders, each by more than any stated margin, and it's otherwise too close to tell if one is within that margin. Signs are counted likewise. A percentage is null where the mean size is within the margin. Agreement between methods doesn't show that they're right.", "quantities": [{"quantity": "the top above the reactants, in eV", "methods_and_checks": ["Plane-wave PAW DFT. rev-vdW-DF2 made the structures and vibrations, from starts that learned potentials proposed, and r²SCAN+rVV10, optB88-vdW and RPBE are single points on those structures. optB88-vdW is close kin to rev-vdW-DF2, so their agreement shows little. RPBE has no dispersion, so it binds large fragments too weakly, to the slab and to each other. A star marks what is adsorbed. Energies are electronic, with no zero-point energy unless they say so. PET-MAD ran with D3 dispersion. A covered cell keeps its whole layer, and no barrier to getting through that is counted. Against 15 barriers of small molecules on Ru, Rh, Ir and NiAl, derived from measurements (three are those of functionals that match molecular beams, one of them RPBE), the mean absolute error was 0.41 eV (46% of the mean size) in rev-vdW-DF2, 0.50 (55%) in r²SCAN+rVV10, 0.35 (39%) in optB88-vdW and 0.16 (18%) in RPBE. On average rev-vdW-DF2 put the 7 from the gas 0.56 eV (77%) too low, the 5 splittings on the surface 0.29 eV (31%) too low and the 3 recombinations 0.28 eV (22%) too high. In rev-vdW-DF2, 29 differences between them of over 0.2 eV (0.87 on average) were 58% off, and 86% had the right sign. So rev-vdW-DF2 missed our pass mark (0.2 eV and 25%, with differences under 50% off and 85% right in sign). RPBE met it. Trends between faces are barely tested. No measured case had a halogen, a precursor or a large ligand, or was on Mo or a silicide. That check is of clean faces. Among spectators only two values were checked, water's binding among O on Ru and CO's barrier to burning among O on Rh (with 0.44 of a layer, against the measured 0.5), and the mean absolute error was 0.18 eV (20% of the mean size) in rev-vdW-DF2, 0.33 (37%) in r²SCAN+rVV10, 0.18 (21%) in optB88-vdW and 0.27 (30%) in RPBE. These are too few for a pass."], "members": [{"member": "none", "rev-vdW-DF2": 0.55, "r²SCAN+rVV10": 0.68, "optB88-vdW": 0.5, "RPBE": 0.49}, {"member": "Si*, 3 in the cell, or 2.6 a nm²", "note": "Its own record lists doubts.", "rev-vdW-DF2": 0.44, "r²SCAN+rVV10": 0.45, "optB88-vdW": 0.42, "RPBE": 0.43}], "agreement": {"margin": 0.05, "all methods but RPBE": {"on_each_member's_sign": {"agree": 2, "disagree": 0}, "on_each_pair's_order": {"agree": 1, "disagree": 0}}, "all methods": {"on_each_member's_sign": {"agree": 2, "disagree": 0}, "on_each_pair's_order": {"agree": 1, "disagree": 0}}, "r²SCAN+rVV10 against rev-vdW-DF2": {"on_each_member's_sign": {"agree": 2, "disagree": 0}, "on_each_pair's_order": {"agree": 1, "disagree": 0}, "mean_difference": 0.07, "mean_absolute_difference_as_percent_of_the_mean_size": 14.1, "mean_absolute_difference_in_changes_between_members_as_percent_of_their_mean_size": 109.1}, "optB88-vdW against rev-vdW-DF2": {"on_each_member's_sign": {"agree": 2, "disagree": 0}, "on_each_pair's_order": {"agree": 1, "disagree": 0}, "mean_difference": -0.035, "mean_absolute_difference_as_percent_of_the_mean_size": 7.1, "mean_absolute_difference_in_changes_between_members_as_percent_of_their_mean_size": 27.3}, "RPBE against rev-vdW-DF2": {"on_each_member's_sign": {"agree": 2, "disagree": 0}, "on_each_pair's_order": {"agree": 1, "disagree": 0}, "mean_difference": -0.035, "mean_absolute_difference_as_percent_of_the_mean_size": 7.1, "mean_absolute_difference_in_changes_between_members_as_percent_of_their_mean_size": 45.5}}}]}